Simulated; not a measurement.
{"formula": "HfSnSe4", "space_group": "P2/m", "property": "relaxed structure and formation energy", "method": {"name": "r²SCAN+rVV10", "program": "dft", "known_error": "On layered crystals in our tests, it missed measured formation enthalpies by 0.08 eV per atom and volumes by 1.9% on average. Its competing phases and elements may have used any of our builds. Put on one zero, their energies agreed within 0.13 meV per atom in nine of ten, but about one magnetic run in fifty ended in another state."}, "notes": ["A learned potential took the relaxation's first steps, and DFT finished it. No distortion of lower symmetry was looked for, except any that an order of spins or orbitals brings, so the crystal may be unstable against one.", "The values with spin–orbit coupling rest on a further run, with no atom moved. All the others leave it out.", "The hull is built from a list of measured and predicted phases of these elements, in the same method. Most of those were relaxed by a learned potential and then loosely by DFT, which in a few left the potential's cell as it was.", "In our tests the cohesive energies of 22 transition metals missed by 0.4 eV per atom on average, and a compound carries its elements' errors in proportion.", "The states at the Fermi level are averaged over about 0.1 eV.", "A label such as Se1 counts that element's sites, in the structure's order.", "The formation energy is relative to hcp Hf, grey Sn and trigonal Se.", "Our list of phases has no other structure of this formula, so none was compared."], "values": {"formation_energy_eV_per_atom": -0.938, "energy_above_hull_meV_per_atom": 56, "cohesive_energy_eV_per_atom": 4.43, "band_gap_eV": 0.0, "states_at_fermi_level_per_eV_per_atom": 0.12, "unenhanced_sommerfeld_coefficient_mJ_per_K2_per_mol_of_atoms": 0.28, "density_g_per_cm3": 6.53, "volume_Å3_per_atom": 25.98, "magnetic_order": "none", "formation_energy_with_spin_orbit_eV_per_atom": -0.936, "band_gap_with_spin_orbit_eV": 0.0, "states_at_fermi_level_with_spin_orbit_per_eV_per_atom": 0.14, "dimensions_of_bonding": 2, "is_polar": false, "nearest_neighbours_Å": {"Hf–Se": 2.67, "Sn–Se": 2.69}, "neighbours": {"Hf": "6 Se (4 at 2.67 and 2 at 2.71 Å) [HfSe₆ octahedron]", "Sn": "6 Se (4 at 2.69 and 2 at 2.77 Å) [SnSe₆ octahedron]", "Se1": "2 Sn at 2.69 Å and 1 Hf at 2.71 Å", "Se2": "2 Hf at 2.67 Å and 1 Sn at 2.77 Å"}, "shortest_distances_of_other_pairs_Å": {"Hf–Hf": 3.78, "Sn–Sn": 3.78, "Hf–Sn": 3.83}, "lowest_mixture_of_other_formulas": [{"formula": "HfSe2", "space_group": "P-3m1", "share_of_atoms": 0.5, "formation_energy_eV_per_atom": -1.545, "structure_is_from": "the Materials Project"}, {"formula": "SnSe2", "space_group": "P-3m1", "share_of_atoms": 0.5, "formation_energy_eV_per_atom": -0.443, "structure_is_from": "the Materials Project"}], "energy_above_that_mixture_meV_per_atom": 56}, "structure": {"cell": {"a": 6.652, "b": 3.78, "c": 6.201, "beta": 91.49}, "sites": [["Hf", "1a", 0, 0, 0], ["Sn", "1e", 0.5, 0.5, 0], ["Se", "2m", 0.3273, 0, 0.7484], ["Se", "2n", 0.1634, 0.5, 0.2532]], "relaxed_in": "r²SCAN+rVV10", "before_relaxation": {"source": "a calculated one from the Alexandria database", "space_group": "P2/m", "cell": {"a": 6.759, "b": 3.769, "c": 6.897, "beta": 90.91}, "sites": [["Hf", "1a", 0, 0, 0], ["Sn", "1e", 0.5, 0.5, 0], ["Se", "2m", 0.3238, 0, 0.7701], ["Se", "2n", 0.1607, 0.5, 0.2311]]}}, "notes_on_the_results": {"notes": ["Through its 6 Se, Hf shares edges with 2 Hf and 4 Sn. Through its 6 Se, Sn shares edges with 4 Hf and 2 Sn.", "The strongest bonds, judged by their lengths, form layers, and the shortest contact between those is Se–Se at 3.74 Å.", "No lower state came from starting with parallel spins.", "It has no gap, as the valence and conduction bands overlap, by at least 0.26 eV.", "With spin–orbit coupling it has no gap, as the valence and conduction bands overlap by at least 0.36 eV. Without it there is none, as they overlap by at least 0.26 eV. The two overlaps come from different k-points, so a change in them needn't all be the coupling's."]}, "run_times": {"relaxation_and_ground_state": ["The learned potential PET-MAD, first guess at the structure, which DFT may not use (6 atoms): 13 s on 4 vCPUs (AMD EPYC).", "r²SCAN+rVV10 single point, 2 runs (6 atoms): 11 s (216 k-points, light settings) and 13 s (54 k-points, spin-polarised) on 4 vCPUs (AMD EPYC).", "r²SCAN+rVV10 single point, 2 runs (6 atoms, 216 k-points, spin-polarised, light settings): 8 to 10 s each on 16 vCPUs (AMD EPYC).", "r²SCAN+rVV10 relaxation, 2 runs (6 atoms): 21 s (224 k-points, 8 steps) and 25 s (560 k-points, 6 steps) on 16 vCPUs (AMD EPYC).", "r²SCAN+rVV10 single point with band energies, 2 runs (6 atoms, 294 k-points): 10 s (bands at 404 k-points) and 34 s (bands at 1,326 k-points) on 16 vCPUs (AMD EPYC).", "r²SCAN+rVV10 single point with band energies (6 atoms, 294 k-points, bands at 10 k-points): 19 s on 4 vCPUs (AMD EPYC).", "r²SCAN+rVV10 single point with density of states (6 atoms, 128 k-points, 1,024-point k-mesh for the density of states): 9 s on 16 vCPUs (AMD EPYC).", "r²SCAN+rVV10+SOC single point with density of states (6 atoms, 128 k-points, 1,024-point k-mesh for the density of states): 48 s on 16 vCPUs (AMD EPYC).", "r²SCAN+rVV10+SOC single point with band energies (6 atoms, 128 k-points, bands at 12 k-points): 15 s on 16 vCPUs (AMD EPYC).", "Together these used 52 vCPU-minutes."]}}